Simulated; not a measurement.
{"formula": "Li4Co3Sn3Sb2O16", "space_group": "Cm", "property": "magnetic ground state among collinear orders", "method": {"name": "r²SCAN+U (U = 2.3 eV on Co)", "program": "dft", "known_error": "On oxides and halides with a U in our tests, it told rightly whether a magnet has a net moment or is an antiferromagnet in 158 of 184, missed measured ordered moments by 0.3 μB on average, and gave an order to 10 of 11 that really have none. Its competing phases and elements may have used any of our builds. Put on one zero, their energies agreed within 0.13 meV per atom in nine of ten, but about one magnetic run in fifty ended in another state."}, "notes": ["The moments are spins alone, and a site's is that within a sphere whose radius is about 0.4 of its atom's shortest bond.", "A label such as Co1 counts that element's sites, in the structure's order.", "The values with spin–orbit coupling rest on a further run, with no atom moved and the spins started along c. All the others leave it out.", "In our tests on oxides, the gap in r²SCAN with a U missed measured ones by 0.5 eV on average, and was about as often too wide as too narrow."], "caution": "Some of these results are doubtful; see the notes after them.", "structure": {"cell": {"a": 10.64, "b": 6.082, "c": 9.657, "beta": 90.89}, "sites": [["Li", "2a", 0, 0, 0], ["Li", "2a", 0.0852, 0, 0.542], ["Li", "2a", 0.3378, 0, 0.6007], ["Li", "2a", 0.6632, 0, 0.0857], ["Co", "2a", 0.1619, 0, 0.2764], ["Co", "4b", 0.0747, 0.2593, 0.7868], ["Sn", "2a", 0.8222, 0, 0.7794], ["Sn", "4b", 0.4058, 0.2483, 0.2884], ["Sb", "2a", 0.3194, 0, 0.0043], ["Sb", "2a", 0.6517, 0, 0.5126], ["O", "2a", 0.1584, 0, 0.9083], ["O", "2a", 0.3277, 0, 0.3968], ["O", "2a", 0.4725, 0, 0.1532], ["O", "2a", 0.512, 0, 0.6424], ["O", "2a", 0.6654, 0, 0.8885], ["O", "2a", 0.8119, 0, 0.3919], ["O", "2a", 0.9877, 0, 0.1889], ["O", "2a", 0.9894, 0, 0.6944], ["O", "4b", 0.0753, 0.2511, 0.4009], ["O", "4b", 0.2342, 0.276, 0.6368], ["O", "4b", 0.2558, 0.2224, 0.1485], ["O", "4b", 0.4036, 0.2455, 0.9065]], "relaxed_in": "r²SCAN+U (U = 2.3 eV on Co)", "starting_structure": "a calculated one from the Alexandria database"}, "values": {"magnetic_order": "antiferromagnetic", "kind_of_order_is_decided_in_this_method": true, "net_moment_μB_per_formula_unit": 0.0, "site_moments_μB": {"Co1": [2.58, -2.58], "Co2": [2.56, -2.56], "O2": [0.03, -0.03], "O7": [0.03, -0.03], "O9": [0.03, -0.03], "O10": [0.03, -0.03], "O11": [0.04, -0.04]}, "with_spin_orbit": {"sizes_of_spin_moments_μB": {"Co": 2.56}}, "without_it_on_the_same_k_points": {"sizes_of_spin_moments_μB": {"Co": 2.56}}, "list_of_orders": [{"order": "spins opposed in none of the Co2–Co2 pairs at 2.95 Å, none at 3.14 Å, none of the Co1–Co2 pairs at 5.04 Å, all at 5.27 Å and all of the Co2–Co2 pairs at 5.32 Å", "energy_meV_per_magnetic_atom": -3.7}, {"order": "spins opposed in none of the Co2–Co2 pairs at 2.95 Å, none at 3.14 Å, all of the Co1–Co2 pairs at 5.04 Å, all at 5.27 Å and all of the Co2–Co2 pairs at 5.32 Å", "energy_meV_per_magnetic_atom": -3.0}, {"order": "the ground state's order (spins opposed in all of the Co2–Co2 pairs at 2.95 Å, all at 3.14 Å, half of the Co1–Co2 pairs at 5.04 Å, half at 5.27 Å and none of the Co2–Co2 pairs at 5.32 Å)", "energy_meV_per_magnetic_atom": -2.9}, {"order": "parallel spins", "energy_meV_per_magnetic_atom": 0}]}, "ground_state": {"method": "r²SCAN+U", "program": "dft", "energy_above_hull_meV_per_atom": 31}, "notes_on_the_results": {"notes": ["By their coarse meshes of k-points, the list's energies can be several meV off.", "Spins are opposed in all of the Co2–Co2 pairs at 2.93 Å and in all at 3.15 Å. The spins form (010) layers 1.5 Å apart, two up and two down.", "This is the lowest state found from 14 collinear starts. The list's distances and energies, per Co, are from rougher runs with fewer k-points, on the structure relaxed from parallel spins. With the two compared states relaxed and with the full k-points, this state lies 3.5 meV per Co below parallel spins. The order that is lowest in the list has no final run to set against this one, so the pattern of the opposed spins is in doubt. The list leaves out further states, from −2.7 up.", "The electrons with a U may settle in several states, and this is the lowest that a search found in this cell."]}}